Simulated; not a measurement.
{"defect": "interstitial O", "place": "5.1 Å into the amorphous SiO₂ from interface 1, amorphous InGaZnO₄ under amorphous SiO₂", "stack": "amorphous SiO₂ on amorphous InGaZnO₄ (model 2)", "series": ["interstitial O in a stack of amorphous SiO₂ on amorphous InGaZnO₄ (model 2), by its depth at interface 2, amorphous InGaZnO₄ over amorphous SiO₂"], "model": "The clean cell has 245 atoms and is 11.0 × 11.0 Å in the plane. It repeats 14 Å of amorphous InGaZnO₄ and 13 Å of amorphous SiO₂, with no vacuum. The periodic stack has 14 Å of amorphous InGaZnO₄ and 13 Å of amorphous SiO₂, with two abrupt interfaces and no hydrogen. Both glasses were melted and quenched together, with walls to keep their cations from mixing, on the learned potential NEP89, and then annealed on the learned potential PET-MAD, while a restraint kept the layers from polarising along the normal. This one was chosen from 8 that r²SCAN relaxed, by their energies, gaps, built-in fields and odd coordinations. r²SCAN aged it by keeping whichever of 280 local disturbances lowered it, and relaxed its atoms and its period at a fixed area. It is one model of many possible local structures.", "method": "Plane-wave PAW DFT in our DFT code, with waves that fade out about a cutoff of 510 eV and end at 561, the one k-point (¼, ¼, ¼) and 0.01 eV of Gaussian smearing. The meta-GGA r²SCAN and the screened hybrid HSE06 each relaxed all the atoms, at a fixed lattice. The learned potential PET-MAD, which knows no charge, relaxed 122 starts near this site and proposed 22 forms. Rough neutral single points, and then the relaxed states' orbitals, suggested which charges could be stable with the Fermi level between about -1.0 and 4.2 eV on HSE06's scale below. No charge past ±4 was tried, nor past ±2 in a cell that differs from the clean one only by an O atom or an added H. r²SCAN relaxed the likeliest forms, and some that were built by rule, with the charge +2, +1 or 0. In each charge that it held, it also relaxed any new form among the lowest two that another learned potential found from those forms and 32 or more distortions. That search had two rounds, whose starts and forms are counted together, repeats included. The second had more and other distortions, and handed up to twice as many forms to r²SCAN. HSE06 relaxed the lowest of them and further starts, with the charge +1 or 0. Each charge's lowest state was then solved again, in every functional, with a free spin and a search for lower electronic states. A charge counts only if it stays at the defect. Its periodic images are removed by this study's own solution of Komsa and Pasquarello's model, with a Gaussian charge and a fitted dipole between layers of calculated permittivity, lined up at the far atoms. As a check, HSE06 relaxed each state again in a cell of twice the area, without that search. A layer's band edges are calculated apart, in the same functional on a k-mesh, and lined up by the potential at its inner atoms. They are the bulk material's, and lack a thin layer's confinement, though a monolayer's are those of the lone sheet. A crystal's have r²SCAN's shift from spin–orbit coupling, which nothing else has, and a glass's lie in the tails of its bands. No energy has vibrations or temperature.", "known_errors": "Against 10 measured levels of dangling bonds at Si and SiC under SiO₂, HSE06 was 0.58 eV off on average (28% of the gap). That failed our check, as it did no better between like cases than predicting no change. On Si its +1/0 levels were on average 0.31 eV too low (28%), and its 0/−1 levels 0.13 eV too high (12%). On SiC those of a C adatom over a second-layer C, which may not be the measured centre, were 2.01 eV too high (62%). Against 46 measured levels of main-group defects in bulk crystals, placed in the middle of such stacks' channels, HSE06 gave a value for 43, and was 0.13 eV off on average (7% of the gap). That missed our marks, but beat predicting no change between like cases. Against 24 measured levels of transition metals placed likewise, HSE06 was 0.18 eV off on average (13% of the gap). That passed our check. Against 9 measured levels in insulators, which are less surely assigned, HSE06 gave a value for 7, and was 0.54 eV off on average (8% of the insulator's calculated gap), mostly too low. That missed our marks, but beat predicting no change between like cases. Against 36 measured valence offsets at insulators, HSE06 was 0.73 eV off on average (36% of their size), mostly too low. That missed our marks, but beat predicting no change between like cases. HSE06's isotropic hyperfine couplings were a median of 22% from 9 measured ones. That missed our marks, but beat predicting no change between like cases. This stack's HSE06 barrier for holes from amorphous InGaZnO₄ into amorphous SiO₂, as a mean over its interfaces, is 0.48 eV (30%) under one laboratory's measurement. A 4×4 k-mesh moved r²SCAN's formation energies of seven defects by up to 0.03 eV (about 1%) in a stack on Si that is 12 Å wide, and a Si vacancy's by 0.18 eV (about 5%) in one of 11 Å. The search for forms had one round unless the method says two, and it can miss a lower one, above all in a glass. After one round, a harder search put some charge over 0.1 eV lower in r²SCAN in 18 of 70 random defects, by 0.55 eV on average (19% of those formation energies) and up to 1.3. After two, a third round did so in 8 of 50 others, by 0.47 eV on average (23% of those formation energies) and up to 1.0. A state with fewer than two unpaired electrons had our DFT code's light search for lower electronic states, and its standard one lowered none of 180 such states. In 139 defects, VASP's r²SCAN levels on the same structures differed by 0.02 eV on average (0.8% of the first layer's HSE06 gap).", "notes": ["In HSE06's charge 0 the added atom has displaced one of the stack's own, which leaves O132 as the interstitial. ", "None of the other charges that were tried gave HSE06 a deep level in that range. This cell can't show a shallow level.", "The defect may have further levels in its own layer's wider gap, since a charge whose orbital lies in the bands of amorphous InGaZnO₄ can't be kept on it here."], "conventions": "Edges, levels and orbitals count from each functional's own valence edge of amorphous InGaZnO₄, where that layer comes nearest to the defect. A formation energy has the Fermi level there, and exchanges atoms with O₂ molecules. Atoms keep their numbers in the clean stack. The near atoms' places count from the defect's centre, with z across the layers. Each is at its periodic image nearest that, so a bond may cross the cell's edge. An IAO charge is an atom's charge in our DFT code's intrinsic atomic orbitals.", "band_edges_eV": {"HSE06": {"amorphous InGaZnO₄": {"valence": 0.0, "conduction": 2.62}, "amorphous SiO₂": {"valence": -1.03, "conduction": 6.44}}, "HISS": {"amorphous InGaZnO₄": {"valence": 0.0, "conduction": 3.55}, "amorphous SiO₂": {"valence": -1.19, "conduction": 7.35}}, "TASK": {"amorphous InGaZnO₄": {"valence": 0.0, "conduction": 2.47}, "amorphous SiO₂": {"valence": -1.26, "conduction": 7.24}}, "r²SCAN": {"amorphous InGaZnO₄": {"valence": 0.0, "conduction": 1.51}, "amorphous SiO₂": {"valence": -1.02, "conduction": 5.34}}}, "lowest held charges as the Fermi level rises through the gap of amorphous InGaZnO₄": {"HSE06": ["0"], "HISS": ["0"], "TASK": ["0"], "r²SCAN": ["0"]}, "charge_states": [{"charge": "0", "formation_energy_eV": {"HSE06": 1.03, "HISS": 1.04, "r²SCAN": 0.92}, "in_HSE06": {"net_spin_moment_mu_B": 0, "atoms": [{"atom": "O246", "bonds_angstrom": {"Si167": 1.615, "Si155": 1.64}, "bond_angles_degrees": [116.7], "iao_charge": -0.91}, {"atom": "O132", "bonds_angstrom": {"O203": 1.444, "Si167": 1.675}, "bond_angles_degrees": [108.6], "iao_charge": -0.47, "iao_charge_in_the_clean_stack": -0.91}, {"atom": "Si155", "bonds_angstrom": {"O138": 1.591, "O93": 1.626, "O246": 1.64, "O242": 1.643}, "bond_angles_degrees": [103.1, 103.9, 108.9, 109.9, 114.5, 117.0], "iao_charge": 1.83, "iao_charge_in_the_clean_stack": 1.82}, {"atom": "Si167", "bonds_angstrom": {"O213": 1.61, "O246": 1.615, "O229": 1.642, "O132": 1.675}, "bond_angles_degrees": [101.9, 105.2, 106.3, 109.7, 113.2, 119.5], "iao_charge": 1.82, "iao_charge_in_the_clean_stack": 1.82}, {"atom": "O203", "bonds_angstrom": {"O132": 1.444, "Si172": 1.662}, "bond_angles_degrees": [112.7], "iao_charge": -0.48, "iao_charge_in_the_clean_stack": -0.91}], "new_bonds_angstrom": {"O132–O203": 1.44, "Si155–O246": 1.64, "Si167–O246": 1.62}, "broken_bonds_angstrom": {"O132–Si155": 3.68, "Si167–O203": 2.54}, "largest_move_of_a_host_atom_angstrom": {"within 5 Å": 2.31, "beyond": 0.25}, "included_correction_for_periodic_images_eV": 0.0, "near_atoms_angstrom": {"O246": [0.0, 0.0, 0.0], "Si167": [1.51, -0.03, -0.58], "Si155": [-0.34, 1.16, 1.11], "O229": [2.27, 1.04, 0.39], "O138": [-1.92, 1.09, 1.27], "O132": [1.44, 0.71, -2.08], "O242": [0.23, 2.6, 0.56], "O213": [2.1, -1.52, -0.74], "O93": [0.38, 1.02, 2.56], "O196": [1.21, -1.35, 2.21], "Si147": [1.84, 2.65, 0.38], "O114": [-0.22, -3.31, 1.08], "Si175": [1.33, -0.11, 3.25], "Si162": [0.68, -2.88, 2.35], "O203": [2.79, 0.97, -2.52], "O200": [2.3, 3.2, -1.09], "Si165": [-3.19, 1.83, 1.9], "Si172": [3.45, 2.32, -1.8]}}, "change of HSE06's formation energy in a cell of twice the area, eV": 0.0, "higher_forms_without_the_electronic_search": {"r²SCAN": [{"eV_higher": 0.35, "net_spin_moment_mu_B": 0, "new_bonds_angstrom": {"O132–O246": 1.48, "Si155–O246": 1.68}, "broken_bonds_angstrom": {"O132–Si155": 2.65}}, {"eV_higher": 0.63, "net_spin_moment_mu_B": 0, "new_bonds_angstrom": {"O132–O213": 1.49, "Si155–O246": 1.65, "Si167–O246": 1.62}, "broken_bonds_angstrom": {"O132–Si155": 3.86, "Si167–O213": 2.42}}, {"eV_higher": 1.03, "net_spin_moment_mu_B": 0, "new_bonds_angstrom": {"O132–Si172": 1.65, "O132–O200": 1.45, "Si155–O246": 1.65, "Si167–O246": 1.64}, "broken_bonds_angstrom": {"O132–Si155": 4.76, "O132–Si167": 3.61, "Si172–O200": 2.58}}, {"eV_higher": 1.13, "net_spin_moment_mu_B": 0, "new_bonds_angstrom": {"O114–O246": 1.48, "Si162–O246": 1.66}, "broken_bonds_angstrom": {"O114–Si162": 2.26}}, {"eV_higher": 1.48, "net_spin_moment_mu_B": 0, "new_bonds_angstrom": {"O114–O246": 1.49, "Si150–O246": 1.66}}]}}], "to_add_to_HSE06's_formation_energies_eV": {"with O from amorphous SiO₂ that is in equilibrium with the element Si": 4.29}, "charges_tried_and_not_held": {"HSE06": {"+1": "the charge or a change of bonds went elsewhere in the stack"}, "r²SCAN": {"+2": "a hole lay in the stack's own filled states, wholly or in part", "+1": "a hole lay in the stack's own filled states, wholly or in part"}}, "agreement_of_the_functionals": {"formation_energies_of_one_sign": "1 of 1"}, "run_times": ["r²SCAN relaxation in our DFT code, 13 runs (245 to 246 atoms): 64 to 1,049 s each on 16 vCPUs (AMD EPYC, AMD EPYC 9755, Intel Xeon, Intel Xeon 6975P-C).", "search of the defect's forms with the learned potential PET-MAD, 2 runs (246 atoms): 484 to 581 s each on 16 vCPUs (Intel Xeon).", "r²SCAN single point with a search for lower states in our DFT code, 2 runs (245 to 246 atoms): 119 to 409 s each on 16 vCPUs (AMD EPYC).", "r²SCAN rough single points on the proposed forms in our DFT code, 5 runs (246 atoms): 89 to 228 s each on 16 vCPUs (AMD EPYC, AMD EPYC 9755, Intel Xeon).", "relaxations with a learned potential, and not DFT, 2 runs (246 atoms): 11 s each on one shared H100.", "HSE06 relaxation in our DFT code, 2 runs (245 to 246 atoms): 499 to 584 s each on 16 vCPUs (AMD EPYC).", "HSE06 single point with a search for lower states in our DFT code (245 atoms): 36 s on one H200.", "HSE06 relaxation in our DFT code (246 atoms): 3,907 s on 32 vCPUs (AMD EPYC).", "HSE06 single point with a search for lower states in our DFT code (246 atoms): 1,533 s on 32 vCPUs (Intel Xeon).", "HISS single point with a search for lower states in our DFT code (246 atoms): 1,114 s on 32 vCPUs (AMD EPYC).", "HISS single point with a search for lower states in our DFT code (245 atoms): 61 s on one H200.", "TASK single point with a search for lower states in our DFT code, 2 runs (245 to 246 atoms): 170 to 498 s each on 16 vCPUs (AMD EPYC, Intel Xeon).", "HSE06 relaxation in our DFT code (490 atoms): 28 s on one H200.", "HSE06 relaxation in our DFT code (491 atoms): 67 s on one H100."]}